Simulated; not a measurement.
{"film": "Al3Ti", "face": "Al₃Ti(110)", "precursor": "Ti(N(CH3)2)3Cp", "co_reactants": ["Al(CH3CH(CH2)CH3)3"], "abbreviations": {"CH3CH(CH2)CH3": "isobutyl, C4H9", "CpH": "cyclopentadiene, C5H6", "Cp": "cyclopentadienyl, C5H5"}, "about": "A calculated cycle of thermal atomic layer deposition (ALD), in growth on one face of the film itself, so it says nothing of nucleation on another material. Its values are calculated, and use a measurement only where they say so. The precursor and the process may never have been tried, and volatility wasn't calculated. * marks an adsorbed species, (g) a gas and (s) a solid. Formulas show which atoms are joined, and no multiple bonds.", "caveat": "In rev-vdW-DF2's tests of this slab with Cl, CO and an adatom, a finer k-mesh than the energies' moved an energy of adsorption by up to 0.03 eV (1.9%), a wider cell (where the site was the same) by 0.007 eV (0.5%), and more held layers by 0.07 eV (4.5%), where the percentages are of those energies' mean size.", "series": ["Thermal ALD on Al₃Ti(110) with Al(CH3CH(CH2)CH3)3, in which the metal's precursor changes", "Thermal ALD on Al₃Ti(110) from Ti(N(CH3)2)3Cp, in which the co-reactant changes", "Thermal ALD from Ti(N(CH3)2)3Cp and Al(CH3CH(CH2)CH3)3, in which the film or its face changes"], "conditions": "Ti(N(CH3)2)3Cp at 10 Pa for 2 s, then Al(CH3CH(CH2)CH3)3 at 100 Pa for 10 s, each followed by 5 s in vacuum.", "method": {"slab": "The slab was cut from the crystal at rev-vdW-DF2's lattice (a = 3.833, c = 8.610 Å), and is 8.1 Å thick, with its lowest 57% of atoms held and Al outermost. In rev-vdW-DF2 it had the lowest surface energy of 23 endings of 9 low-index faces that aren't polar, each in its smallest cell, at chemical potentials midway between those of the film's equilibria with its two neighbouring solids.", "dft": "Plane-wave PAW DFT in our DFT code. Each adsorbed fragment and each step was calculated alone on a slab about 11 to 14 Å wide. Learned potentials proposed poses and paths, and rev-vdW-DF2 gave the structures and the adsorbates' harmonic vibrations. r²SCAN+rVV10, optB88-vdW and RPBE are single points on those. optB88-vdW is close kin to rev-vdW-DF2, so their agreement shows little. RPBE has no dispersion, and can leave a molecule unbound on those structures, which acts as a false barrier to its landing, so its kinetics means little for bulky precursors.", "network": "The steps were listed by rule: the loss of each ligand, the scissions of small fragments, chosen transfers of H and of ligands, and the ways to volatile products. A step outside that list may be faster. A metal complex or silane that any of our cycles doses is taken only in the pose in which it lands, even where a step makes it on the face. Some have a form that is lower by 0.2 to about 2 eV, so such a step can be far too slow. A larger ligand breaks down only by the one or two routes that a rough search with the learned potential PET-MAD found easiest, and takes H in one order. That choice matters: for one Ru precursor, adding other cycles' carbon fragments cut the growth 7 to 600 times, and the precursor's own deposition thousands of times. The co-reactant by itself runs on all this cycle's steps, which depend on the precursor's ligands, so its own deposit, and whether growth counts as self-limited, can differ greatly between cycles on one face.", "rates": "Harmonic transition-state theory, on the adsorbates' own modes less a saddle's lowest, with those under 50 cm⁻¹ raised to that, and ideal gases with their full entropy. There's no tunnelling, and equivalent paths count once. Diffusion and a molecule's landing in its adsorbed state are assumed to have no barrier. An atom joins or leaves a solid, with no barrier, as a bare adatom. On a flat face a lone one usually lies well above the solid, so the last ligand may leave more easily at a real step or island. A metal atom can also do so with one of the face's O, as at a kink, and in a further run with one halogen. Either can give etching, which may or may not be real. Where DFT's layers of a compound film's own elements, or of Al or Zn, gather into islands, atoms also pass straight between those and the solids, which can speed etching as well as growth, though a step's values are a lone adatom's. Other atoms first have to leave theirs.", "simulation": "Our own mean-field rate equations, with 15 sites a nm² and nothing fitted to measurements, ran from the clean face for up to 100 cycles. Residues can go on building up for thousands, so even a growth that isn't marked as still changing may later fall, or stop. By-products never return, one with a metal, Si or B but no C or H leaves no faster than its vapour pressure in that functional allows (where it isn't also a reactant, and the calculated solids and 100 Pa of O2 can make it up; RPBE's is often many powers of ten above the others', and can give false etching), and the face keeps its structure. In a cycle, residues stay on top and block the face, and a solid that their chemical potentials favour is only noted. The precursor was also run by itself, on the steps that all its cycles on this face share, and once more with its metal's carbides, nitrides, oxides and phosphides free to grow and one atomic layer of the film within reach. Any carbon of its own can also become graphite, with no barrier, in a third such run, and in no other. In those three its own O, and its N except on a nitride, are crowded as its other fragments are. No other solid has a surface of its own, so the model can miss the growth of an oxide that ends a real window. The cycles ended sooner only where they repeated exactly, or were very slow to integrate. Any others are marked as still changing if their deposit varied by over 5% plus 0.005 atoms a nm² in the last 30, unless they swing. A swing's mean can depend on the time steps. The metal and each calculated compound of the film's two elements can grow, with no barrier to nucleation or to mixing, though a bare metal atom reaches a compound only through its pure solid, and one atomic layer of the earlier film can react in each cycle, or in the whole of a reactant's run by itself. Many windows rest on that depth. Bare foreign adatoms that are under 1e-20 a site name no solid, unless the face also holds islands of them, or bare carbon chains.", "crowding": "A fragment's binding weakens as in DFT's layers of it, or of one with the same two or more atoms other than H, and steeply beyond the densest, which a small cell can make too sharp for a large ligand. Any other, and NH3, is raised by the layer's spreading pressure times its van der Waals footprint, and if it's volatile by at most its binding. Any attraction in DFT's layers is left out, unless single atoms gather into islands. A gas with a calculated vapour pressure counts as volatile above 1e-4 Pa, a sharp switch that can itself start or stop the growth. Only this cycle's own layers lend their curves, so another cycle on this face may crowd the same fragment differently. A molecule that may lie on top of the layer takes almost no room, so one that evaporates slowly can pile up past a layer. A metal complex's saddle is raised as its reactants are, and any other by the mean of its two sides. There are no hydrogen bonds between unlike species, so NH3 and H2O are hindered too much. In 5678 of our rev-vdW-DF2 calculations of a fragment or a saddle in a layer of another, made after this rule was chosen, the mean rise was 0.52 eV, and 0.80 eV by this rule, whose mean error was 0.50 eV (77% of the rises' mean size). 40% of those layers were of O, CO, Cl or F, and 75% on pure metals. A full layer can jam, since a step's products need their whole size in it, which can give a false lack of growth. Growth can be very sensitive to those sizes: making one residue 7% smaller cut one cycle's a hundredfold, and giving fragments that differ only in H their own sizes, in place of one, moved some onsets by over 200 K, in several functionals alike. The model also assumes that H crowds only H, that bare metal atoms crowd only each other, that a co-reactant's own O, N, halogen, Si, B, Al or Zn species crowd only each other (but for O beside a halide or oxide precursor), and that all the rest crowd each other. In DFT's layers those groups do crowd each other. The assumption stands in for a real layer's defects and for reactions on top of it, so the groups' amounts can add up to more than a real face holds. One further run has a single group. Where a layer was calculated in two cells, and its lone fragment binds more strongly in the wider one than in the narrower, that gain is left out, as is any smaller repulsion."}, "checks_against_measurements": ["This model missed our pass mark against published processes (70% of each outcome right, and temperatures within 50 K, better than guessing their median and 75% in order). So did an earlier version, whose cases guided its changes. It ran at its own doses, on flat faces, and is fitted to no case, but wasn't built blind to any. Growth counted, self-limited or not, at any temperature that the paper tried, unless one foreign solid stayed favoured. The figures are rev-vdW-DF2's. Its new cases are too few for a pass. Of 6 processes that grew the metal, it grew it in 3, but all of those are just old cases with one more dose. In 6 that grew an oxide or a nitride, it grew no metal, but nothing else either. For 7 precursors, its temperatures of decomposition were a mean 219 K from the published ones (42% of the absolute temperature; +162 K with its sign), or 120 K (23%; +40 K) if their carbon can become graphite, against 85 K for guessing their median. Many of the published ones are only upper bounds, and one is disputed. On the old cases, which are no test of the changes, it grew the metal in 19 of the 24 that did (RPBE in 4, and rev-vdW-DF2 in 2 if every adsorbate crowds every other), and wrongly in 3 of the 11 that didn't. It was off by 78 K (16%; +58 K) in 18 lowest reported temperatures of growth, against 47 K for guessing, and by 267 K (50%; +255 K) in 8 of decomposition, or 126 K (24%; +37 K) with graphite, against 86 K. Temperatures outside 50 to 650 °C count as those ends, and without graphite 9 of the 15 precursors didn't decompose below 650 °C. Most of the processes that grew the metal burn the ligands of Ru, Rh or Ir, and none confirms the model's growth from a chloride, or of a silicide or an aluminide.", "Against the tabulated enthalpies of 26 whole reactions of 12 precursors (halides, carbonyls and RuO₄), for each molecule of precursor, the mean absolute error was 1.57 eV (47% of the mean size) in rev-vdW-DF2, 1.59 (47%) in r²SCAN+rVV10, 1.94 (57%) in optB88-vdW and 1.76 (52%) in RPBE. Every one was too far uphill in every method, so the methods' spread doesn't show this error. VASP repeated three of them in all but RPBE, and was a further 0.05 to 0.36 eV uphill (2% to 13% of the error). In rev-vdW-DF2, 93 differences between them of over 0.3 eV (5.1 on average) were 15% off, and 95% had the right sign. So rev-vdW-DF2 missed our pass mark (0.5 eV and 15%). For 3 that burn two precursors' ligands, the mean absolute error was 5.53 eV (8.9% of the mean size) in rev-vdW-DF2, 4.46 (7.1%) in r²SCAN+rVV10, 5.67 (9.1%) in optB88-vdW and 4.88 (7.8%) in RPBE. So rev-vdW-DF2 missed our pass mark (the same).", "Against 15 barriers of small molecules on Ru, Rh, Ir and NiAl, derived from measurements (three are those of functionals that match molecular beams, one of them RPBE), the mean absolute error was 0.41 eV (46% of the mean size) in rev-vdW-DF2, 0.50 (55%) in r²SCAN+rVV10, 0.35 (39%) in optB88-vdW and 0.16 (18%) in RPBE. On average rev-vdW-DF2 put the 7 from the gas 0.56 eV (77%) too low, the 5 splittings on the surface 0.29 eV (31%) too low and the 3 recombinations 0.28 eV (22%) too high. In rev-vdW-DF2, 29 differences between them of over 0.2 eV (0.87 on average) were 58% off, and 86% had the right sign. So rev-vdW-DF2 missed our pass mark (0.2 eV and 25%, with differences under 50% off and 85% right in sign). RPBE met it. Trends between faces are barely tested. No measured case had a halogen, a precursor or a large ligand, or was on Mo or a silicide.", "Against 9 binding energies of H, O and small molecules on Ru, Rh and Ir, derived from measurements, the mean absolute error was 0.33 eV (29% of the mean size) in rev-vdW-DF2, 0.49 (43%) in r²SCAN+rVV10, 0.33 (29%) in optB88-vdW and 0.29 (25%) in RPBE. In rev-vdW-DF2, all of them were too strong. RPBE's error is mostly that of NH₃ and two alkanes, which it binds too weakly or not at all. In rev-vdW-DF2, 7 differences between them of over 0.2 eV (0.61 on average) were 25% off, and 100% had the right sign. So rev-vdW-DF2 missed our pass mark (0.2 eV and 25%, with differences under 50% off and 85% right in sign). Trends between faces are barely tested. No measured case had a halogen, a precursor or a large ligand, or was on Mo or a compound."], "this_network": {"fragments": 92, "steps": {"with a saddle": 131, "with no saddle on their lowest proposed path": 2, "with an estimated top": 3}, "layers": 17}, "how_steps_are_given": "Each functional's list is the reaction energy and the barrier (electronic, in eV), and log10 of the rate constant per second at 200, 300 and 400 °C. All are for the bare face, and count from reactants that lie apart, so crowding changes them. A rate is the constant times each reactant's coverage, and a landing's is for one site at its dose's pressure. The bonds and the prefactor are rev-vdW-DF2's, and the prefactor goes with the electronic barrier at 300 °C. The lists of fastest steps rank only scissions, chosen transfers and desorption, and not additions or most other reverse steps, which may be faster.", "cycle": {"simulation": "rev-vdW-DF2's at 400 °C", "outcome": "the cycles deposit an excess of the co-reactant's metal, with solid AlN favoured; the co-reactant by itself, from the clean face, goes on depositing its own metal", "route": "A closed route for one unit of film, which doesn't run at any useful rate. It's pieced together from the commonest steps in any of that simulation's cycles, with a preference for taking up a co-reactant and for ordinary by-products.", "net": {"reaction": "3 Al(CH3CH(CH2)CH3)3(g) + Ti(N(CH3)2)3Cp(g) → Al3Ti(s) + 9 CH3C(CH2)CH3(g) + 3 CH3NCH2(g) + 5/2 C2H4(g) + 7/2 H2(g)", "electronic energy, and free energy at 200, 300 and 400 °C with each gas at 1 bar, in eV": {"rev-vdW-DF2": [10.46, -1.23, -3.35, -5.47], "r²SCAN+rVV10": [11.59, -0.1, -2.22, -4.34], "optB88-vdW": [10.96, -0.73, -2.85, -4.98], "RPBE": [6.76, -4.93, -7.05, -9.17]}, "agreement": "The functionals agree on the sign at 300 °C, where they differ by up to 4.83 eV, or 125% of its mean size.", "by_other_methods": {"about": "Enthalpy at 298 K, partly from measurement. The gases and the solid's free atoms are in each method, in Gaussians, with rev-vdW-DF2's vibrations. The atoms condense by their elements' measured enthalpies of sublimation (CRC Handbook, 2000), and a compound forms from its elements in rev-vdW-DF2. It has no spin–orbit coupling, whose lowering of a heavy atom would put deposition further downhill. No rate or simulation uses it. Against the tabulated enthalpies of 12 reductions of gaseous halides and oxides by H₂, the mean absolute error was 0.46 eV (20% of the mean size) in ωB97M-V, 0.55 (23%) in ωB97M(2) and 0.35 (15%) in CCSD(T). So ωB97M-V missed our pass mark (0.5 eV and 15%). On the 26 reactions by which the slabs' methods were checked, the mean absolute error was 0.72 eV (21% of the mean size) in ωB97M-V, 0.85 (25%) in ωB97M(2) and 0.32 (9.4%) in CCSD(T). On the 3 that burn ligands, the mean absolute error was 1.68 eV (2.7% of the mean size) in ωB97M-V, 1.68 (2.7%) in ωB97M(2) and 0.32 (2.1%) in CCSD(T) (on the 1 that gave a value). No scored case had Rh or Ir.", "enthalpy_at_25_°C_eV": {"CCSD(T)": 9.56, "ωB97M-V": 9.44, "ωB97M(2)": 9.95}}}, "doses": [{"dose": "Ti(N(CH3)2)3Cp", "sum": "Ti(N(CH3)2)3Cp(g) → Ti(cyclo[CCHCHCHCH])* + 3 CH3NCH2(g) + 2 H2(g)", "steps": [{"step": "Ti(N(CH3)2)3Cp(g) → Ti(N(CH3)2)3(Cp)*", "rev-vdW-DF2": [-1.11, 0.0, 3.7, 3.7, 3.6], "r²SCAN+rVV10": [-1.19, 0.0, 3.7, 3.7, 3.6], "optB88-vdW": [-1.23, 0.0, 3.7, 3.7, 3.6], "RPBE": [0.56, 0.56, -10.5, -9.2, -8.2]}, {"step": "Ti(N(CH3)2)3(Cp)* → Ti(N(CH3)2)2(Cp)* + N(CH3)2*", "rev-vdW-DF2": [-1.54, 0.58, 5.7, 6.7, 7.5], "r²SCAN+rVV10": [-1.67, 0.39, 7.7, 8.4, 8.9], "optB88-vdW": [-1.45, 0.54, 6.1, 7.1, 7.8], "RPBE": [-1.04, 0.92, 2.1, 3.7, 4.9], "bonds_at_the_saddle": "Ti–N 3.01 Å", "log10_prefactor": 11.8}, {"step": "Ti(N(CH3)2)2(Cp)* → Ti(N(CH3)2)(Cp)* + N(CH3)2*", "rev-vdW-DF2": [-0.46, 0.55, 7.8, 8.8, 9.5], "r²SCAN+rVV10": [-0.41, 0.53, 8.0, 9.0, 9.6], "optB88-vdW": [-0.42, 0.55, 7.8, 8.8, 9.5], "RPBE": [-0.65, 0.41, 9.3, 10.0, 10.5], "bonds_at_the_saddle": "Ti–N 3.85 Å", "log10_prefactor": 13.6}, {"step": "Ti(N(CH3)2)(Cp)* → Ti(Cp)* + N(CH3)2*", "rev-vdW-DF2": [-0.03, 0.88, 4.0, 5.6, 6.8], "r²SCAN+rVV10": [-0.24, 0.81, 4.7, 6.2, 7.2], "optB88-vdW": [-0.03, 0.88, 4.0, 5.6, 6.7], "RPBE": [-0.35, 0.7, 5.9, 7.2, 8.1], "bonds_at_the_saddle": "Ti–N 3.19 Å", "log10_prefactor": 13.3}, {"step": "Ti(Cp)* → Ti(cyclo[CCHCHCHCH])* + H*", "rev-vdW-DF2": [0.64, 1.7, -4.1, -1.2, 0.8], "r²SCAN+rVV10": [0.74, 1.96, -6.8, -3.5, -1.1], "optB88-vdW": [0.63, 1.76, -4.7, -1.8, 0.3], "RPBE": [0.93, 1.9, -6.2, -3.0, -0.7], "bonds_at_the_saddle": "C–H 1.62 Å", "log10_prefactor": 13.7}, {"step": "N(CH3)2* → CH3NCH2* + H*", "times": "3", "rev-vdW-DF2": [0.84, 1.24, 1.4, 3.4, 4.8], "r²SCAN+rVV10": [0.94, 1.33, 0.4, 2.6, 4.1], "optB88-vdW": [0.82, 1.31, 0.6, 2.8, 4.3], "RPBE": [1.16, 1.48, -1.1, 1.3, 3.1], "bonds_at_the_saddle": "C–H 1.60 Å", "log10_prefactor": 14.3}, {"step": "CH3NCH2* → CH3NCH2(g)", "times": "3", "rev-vdW-DF2": [1.36, 1.36, 4.2, 6.6, 8.2], "r²SCAN+rVV10": [1.42, 1.42, 3.6, 6.1, 7.8], "optB88-vdW": [1.43, 1.43, 3.5, 6.0, 7.8], "RPBE": [0.39, 0.39, 13.0, 13.1, 13.1], "log10_prefactor": 18.6}, {"step": "2 H* → H2*", "times": "2", "note": "Its top is the highest of several saddles.", "rev-vdW-DF2": [0.25, 0.7, 6.2, 7.6, 8.6], "r²SCAN+rVV10": [0.32, 0.78, 5.4, 7.0, 8.1], "optB88-vdW": [0.21, 0.68, 6.4, 7.8, 8.8], "RPBE": [-0.02, 0.54, 7.9, 9.1, 9.9], "bonds_at_the_saddle": "H–H 0.78 Å", "log10_prefactor": 13.8}, {"step": "H2* → H2(g)", "times": "2", "rev-vdW-DF2": [0.05, 0.05, 11.3, 11.2, 11.1], "r²SCAN+rVV10": [0.05, 0.05, 11.3, 11.2, 11.2], "optB88-vdW": [0.06, 0.06, 11.1, 11.1, 11.0], "RPBE": [-0.01, 0.0, 11.9, 11.8, 11.6], "log10_prefactor": 11.7}]}, {"dose": "Al(CH3CH(CH2)CH3)3", "sum": "3 Al(CH3CH(CH2)CH3)3(g) + Ti(cyclo[CCHCHCHCH])* → Al3Ti(s) + 9 CH3C(CH2)CH3(g) + 5/2 C2H4(g) + 3/2 H2(g)", "steps": [{"step": "Al(CH3CH(CH2)CH3)3(g) → Al(CH3CH(CH2)CH3)3*", "times": "3", "rev-vdW-DF2": [-1.11, 0.0, 4.8, 4.7, 4.7], "r²SCAN+rVV10": [-1.15, 0.0, 4.8, 4.7, 4.7], "optB88-vdW": [-1.21, 0.0, 4.8, 4.7, 4.7], "RPBE": [0.59, 0.59, -8.4, -7.1, -6.1]}, {"step": "Al(CH3CH(CH2)CH3)3* → Al(CH3CH(CH2)CH3)2* + CH3CH(CH2)CH3*", "times": "3", "rev-vdW-DF2": [-0.36, 0.05, 12.3, 12.4, 12.4], "r²SCAN+rVV10": [-0.34, 0.06, 12.2, 12.3, 12.3], "optB88-vdW": [-0.33, 0.07, 12.0, 12.2, 12.2], "RPBE": [-0.72, 0.08, 11.9, 12.0, 12.1], "bonds_at_the_saddle": "Al–C 2.59 Å", "log10_prefactor": 12.8}, {"step": "Al(CH3CH(CH2)CH3)2* → Al(CH3CH(CH2)CH3)* + CH3CH(CH2)CH3*", "times": "3", "note": "Its lowest proposed path had no saddle. Any further barrier is the height of a pose on that path over the lowest one.", "rev-vdW-DF2": [-0.01, 0.01, 12.7, 12.7, 12.8], "r²SCAN+rVV10": [0.01, 0.01, 12.9, 13.0, 13.0], "optB88-vdW": [0.02, 0.04, 12.4, 12.5, 12.6], "RPBE": [-0.1, 0.22, 10.4, 10.8, 11.2], "log10_prefactor": 12.8}, {"step": "Al(CH3CH(CH2)CH3)* → Al* + CH3CH(CH2)CH3*", "times": "3", "rev-vdW-DF2": [0.52, 1.08, 1.5, 3.5, 4.8], "r²SCAN+rVV10": [0.63, 1.25, -0.3, 1.9, 3.6], "optB88-vdW": [0.5, 1.1, 1.3, 3.3, 4.7], "RPBE": [0.52, 1.24, -0.2, 2.1, 3.7], "bonds_at_the_saddle": "Al–C 2.61 Å", "log10_prefactor": 13.0}, {"step": "Ti(cyclo[CCHCHCHCH])* → Ti* + cyclo[CCHCHCHCH]*", "rev-vdW-DF2": [1.87, 2.01, -7.8, -4.1, -1.4], "r²SCAN+rVV10": [1.96, 2.1, -8.7, -4.8, -2.1], "optB88-vdW": [1.81, 1.95, -7.1, -3.5, -0.9], "RPBE": [1.87, 1.95, -7.1, -3.5, -1.0], "bonds_at_the_saddle": "Ti–C 3.55 Å", "log10_prefactor": 13.6}, {"step": "CH3CH(CH2)CH3* → CH3C(CH2)CH3* + H*", "times": "9", "rev-vdW-DF2": [0.34, 1.0, 3.8, 5.4, 6.6], "r²SCAN+rVV10": [0.34, 1.04, 3.3, 5.0, 6.3], "optB88-vdW": [0.37, 0.99, 3.9, 5.5, 6.7], "RPBE": [0.5, 1.07, 3.0, 4.8, 6.0], "bonds_at_the_saddle": "C–H 1.97 Å", "log10_prefactor": 14.2}, {"step": "cyclo[CCHCHCHCH]* → cyclo[CCCHCHCH]* + H*", "rev-vdW-DF2": [-0.14, 0.92, 4.7, 6.1, 7.1], "r²SCAN+rVV10": [-0.17, 1.07, 3.1, 4.8, 6.0], "optB88-vdW": [-0.07, 0.99, 3.9, 5.5, 6.6], "RPBE": [0.19, 1.23, 1.4, 3.4, 4.9], "bonds_at_the_saddle": "C–H 1.39 Å", "log10_prefactor": 14.2}, {"step": "cyclo[CCCHCHCH]* → CCHCHCHC*", "rev-vdW-DF2": [0.36, 0.56, 7.5, 8.5, 9.2], "r²SCAN+rVV10": [0.41, 0.64, 6.6, 7.8, 8.6], "optB88-vdW": [0.35, 0.49, 8.2, 9.1, 9.7], "RPBE": [0.61, 0.61, 6.8, 8.0, 8.9], "bonds_at_the_saddle": "C–C 2.10 Å", "log10_prefactor": 13.4}, {"step": "CH3C(CH2)CH3* → CH3C(CH2)CH3(g)", "times": "9", "rev-vdW-DF2": [0.53, 0.53, 10.8, 11.6, 12.1], "r²SCAN+rVV10": [0.56, 0.56, 10.5, 11.3, 11.9], "optB88-vdW": [0.58, 0.58, 10.3, 11.1, 11.8], "RPBE": [-0.11, 0.0, 13.0, 13.1, 13.1], "log10_prefactor": 16.2}, {"step": "CCHCHCHC* → CHCHC* + CHC*", "rev-vdW-DF2": [0.39, 1.22, 0.8, 2.9, 4.4], "r²SCAN+rVV10": [0.36, 1.29, 0.0, 2.3, 3.9], "optB88-vdW": [0.29, 1.16, 1.4, 3.4, 4.9], "RPBE": [0.49, 1.27, 0.2, 2.5, 4.1], "bonds_at_the_saddle": "C–C 2.16 Å", "log10_prefactor": 13.6}, {"step": "CHCHC* → CHCC* + H*", "rev-vdW-DF2": [0.25, 1.2, 0.9, 3.0, 4.6], "r²SCAN+rVV10": [0.28, 1.38, -1.0, 1.4, 3.2], "optB88-vdW": [0.28, 1.21, 0.9, 3.0, 4.5], "RPBE": [0.27, 1.22, 0.7, 2.9, 4.4], "bonds_at_the_saddle": "C–H 1.15 Å", "log10_prefactor": 13.6}, {"step": "CHCC* → C2* + CH*", "rev-vdW-DF2": [0.71, 1.68, -4.3, -1.3, 0.9], "r²SCAN+rVV10": [0.78, 1.76, -5.2, -2.0, 0.3], "optB88-vdW": [0.69, 1.64, -3.9, -0.9, 1.2], "RPBE": [0.91, 1.75, -5.1, -1.9, 0.3], "bonds_at_the_saddle": "C–C 1.90 Å", "log10_prefactor": 13.5}, {"step": "C2* + H* → CHC*", "rev-vdW-DF2": [-0.48, 0.65, 6.4, 7.6, 8.5], "r²SCAN+rVV10": [-0.54, 0.67, 6.1, 7.4, 8.3], "optB88-vdW": [-0.47, 0.63, 6.6, 7.8, 8.6], "RPBE": [-0.53, 0.58, 7.2, 8.3, 9.0], "bonds_at_the_saddle": "C–H 1.83 Å", "log10_prefactor": 13.3}, {"step": "CHC* + H* → C2H2*", "times": "2", "rev-vdW-DF2": [-0.56, 0.48, 8.7, 9.6, 10.2], "r²SCAN+rVV10": [-0.61, 0.45, 9.0, 9.8, 10.4], "optB88-vdW": [-0.54, 0.51, 8.4, 9.3, 10.0], "RPBE": [-0.65, 0.31, 10.6, 11.1, 11.5], "bonds_at_the_saddle": "C–H 1.72 Å", "log10_prefactor": 13.8}, {"step": "2 CH* → C2H2*", "times": "1/2", "rev-vdW-DF2": [-0.17, 0.6, 6.7, 7.8, 8.6], "r²SCAN+rVV10": [-0.13, 0.7, 5.7, 7.0, 7.9], "optB88-vdW": [-0.13, 0.57, 7.0, 8.1, 8.9], "RPBE": [-0.27, 0.48, 8.0, 8.9, 9.5], "bonds_at_the_saddle": "C–C 2.08 Å", "log10_prefactor": 13.1}, {"step": "C2H2* + H* → CH2CH*", "times": "5/2", "rev-vdW-DF2": [0.06, 0.66, 6.1, 7.4, 8.2], "r²SCAN+rVV10": [0.04, 0.72, 5.5, 6.8, 7.8], "optB88-vdW": [0.04, 0.71, 5.7, 7.0, 7.9], "RPBE": [-0.14, 0.63, 6.5, 7.7, 8.5], "bonds_at_the_saddle": "C–H 1.44 Å", "log10_prefactor": 13.2}, {"step": "CH2CH* + H* → C2H4*", "times": "5/2", "rev-vdW-DF2": [-0.11, 0.75, 5.1, 6.6, 7.6], "r²SCAN+rVV10": [-0.08, 0.79, 4.8, 6.3, 7.3], "optB88-vdW": [-0.17, 0.72, 5.5, 6.9, 7.8], "RPBE": [-0.34, 0.5, 7.9, 8.8, 9.5], "bonds_at_the_saddle": "C–H 1.54 Å", "log10_prefactor": 13.2}, {"step": "C2H4* → C2H4(g)", "times": "5/2", "rev-vdW-DF2": [0.48, 0.48, 12.0, 12.8, 13.1], "r²SCAN+rVV10": [0.52, 0.52, 11.6, 12.5, 13.1], "optB88-vdW": [0.5, 0.5, 11.8, 12.6, 13.1], "RPBE": [-0.17, 0.0, 13.0, 13.1, 13.1], "log10_prefactor": 17.0}, {"step": "2 H* → H2*", "times": "3/2", "values": "as above"}, {"step": "H2* → H2(g)", "times": "3/2", "values": "as above"}, {"step": "Ti* → Ti(s)", "reaction_energy_eV": {"rev-vdW-DF2": -0.8, "r²SCAN+rVV10": -0.58, "optB88-vdW": -0.79, "RPBE": -0.67}}, {"step": "1/3 Ti(s) + Al* → 1/3 Al3Ti(s)", "times": "3", "reaction_energy_eV": {"rev-vdW-DF2": -0.56, "r²SCAN+rVV10": -0.66, "optB88-vdW": -0.54, "RPBE": -0.55}}]}]}, "competing_reactions": {"fastest_steps_of_each_reactant_and_ligand": {"Ti(N(CH3)2)3(Cp)*": [{"step": "Ti(N(CH3)2)3(Cp)* → Ti(N(CH3)2)3Cp(g)", "rev-vdW-DF2": [1.11, 1.11, 9.5, 11.3, 12.6], "r²SCAN+rVV10": [1.19, 1.19, 8.6, 10.5, 11.9], "optB88-vdW": [1.23, 1.23, 8.1, 10.2, 11.6], "RPBE": [-0.56, 0.0, 13.0, 13.1, 13.1], "log10_prefactor": 21.0}, {"step": "Ti(N(CH3)2)3(Cp)* → Ti(N(CH3)2)2(Cp)* + N(CH3)2*", "values": "as above"}, {"step": "Ti(N(CH3)2)3(Cp)* → Ti(cyclo[CCHCHCHCH])(N(CH3)2)3* + H*", "rev-vdW-DF2": [0.02, 1.06, 2.7, 4.4, 5.6], "r²SCAN+rVV10": [0.06, 1.11, 2.2, 4.0, 5.3], "optB88-vdW": [0.03, 1.18, 1.5, 3.4, 4.8], "RPBE": [0.52, 1.76, -4.7, -1.7, 0.4], "bonds_at_the_saddle": "C–H 1.39 Å", "log10_prefactor": 13.7}], "Al(CH3CH(CH2)CH3)3*": [{"step": "Al(CH3CH(CH2)CH3)3* → Al(CH3CH(CH2)CH3)2* + CH3CH(CH2)CH3*", "values": "as above"}, {"step": "Al(CH3CH(CH2)CH3)3* → Al(CH3CH(CH2)CH3)3(g)", "rev-vdW-DF2": [1.11, 1.11, 8.0, 9.9, 11.2], "r²SCAN+rVV10": [1.15, 1.15, 7.6, 9.6, 10.9], "optB88-vdW": [1.21, 1.21, 7.0, 9.1, 10.5], "RPBE": [-0.59, 0.0, 13.0, 13.1, 13.1], "log10_prefactor": 19.7}], "N(CH3)2*": [{"step": "N(CH3)2* → CH3NCH2* + H*", "values": "as above"}], "(Cp)*": [{"step": "(Cp)* → cyclo[CCHCHCHCH]* + H*", "rev-vdW-DF2": [0.5, 1.02, 3.6, 5.2, 6.3], "r²SCAN+rVV10": [0.49, 1.0, 3.8, 5.3, 6.4], "optB88-vdW": [0.48, 1.1, 2.7, 4.4, 5.6], "RPBE": [0.67, 1.22, 1.5, 3.4, 4.8], "bonds_at_the_saddle": "C–H 1.64 Å", "log10_prefactor": 14.1}], "CH3CH(CH2)CH3*": [{"step": "CH3CH(CH2)CH3* → CH3C(CH2)CH3* + H*", "values": "as above"}]}, "the_precursor_alone": {"about": "One dose and purge of the precursor on the clean face at 400 °C, in rev-vdW-DF2's simulation.", "gases_given_off_less_taken_up_per_nm2": {"H2(g)": 3.1, "Ti(N(CH3)2)3Cp(g)": -0.32, "CH3NCH2(g)": 0.0083}, "left_on_each_nm2": {"N*": 0.95, "CCC*": 0.68, "Al*": 0.28, "Ti(cyclo[CCHCHCHCH])*": 0.24, "C*": 0.17}, "one_of_its_routes": "Ti(N(CH3)2)3Cp(g) → Ti(cyclo[CCHCHCHCH])* + 2 CCC* + 19/2 H2(g) + 3 N*", "steps": [{"step": "Ti(N(CH3)2)3Cp(g) → Ti(N(CH3)2)3(Cp)*", "values": "as above"}, {"step": "Ti(N(CH3)2)3(Cp)* → Ti(N(CH3)2)2(Cp)* + N(CH3)2*", "values": "as above"}, {"step": "Ti(N(CH3)2)2(Cp)* → Ti(N(CH3)2)(Cp)* + N(CH3)2*", "values": "as above"}, {"step": "Ti(N(CH3)2)(Cp)* → Ti(Cp)* + N(CH3)2*", "values": "as above"}, {"step": "Ti(Cp)* → Ti(cyclo[CCHCHCHCH])* + H*", "values": "as above"}, {"step": "N(CH3)2* → CH3NCH2* + H*", "times": "3", "values": "as above"}, {"step": "CH3NCH2* → CH3NCH* + H*", "times": "3", "rev-vdW-DF2": [0.15, 0.51, 9.1, 9.9, 10.4], "r²SCAN+rVV10": [0.17, 0.53, 8.8, 9.6, 10.2], "optB88-vdW": [0.19, 0.57, 8.5, 9.3, 9.9], "RPBE": [0.29, 0.61, 8.0, 9.0, 9.6], "bonds_at_the_saddle": "C–H 1.57 Å", "log10_prefactor": 14.3}, {"step": "CH3NCH* → CH3N* + CH*", "times": "3", "rev-vdW-DF2": [-0.99, 0.56, 7.9, 8.9, 9.6], "r²SCAN+rVV10": [-1.11, 0.53, 8.3, 9.2, 9.8], "optB88-vdW": [-1.06, 0.55, 8.0, 9.0, 9.6], "RPBE": [-0.87, 0.65, 7.0, 8.1, 8.9], "bonds_at_the_saddle": "C–N 1.87 Å", "log10_prefactor": 13.8}, {"step": "CH3N* → CH2N* + H*", "times": "3", "rev-vdW-DF2": [0.53, 1.07, 2.7, 4.5, 5.7], "r²SCAN+rVV10": [0.57, 1.13, 2.1, 3.9, 5.2], "optB88-vdW": [0.59, 1.13, 2.1, 4.0, 5.3], "RPBE": [0.72, 1.25, 0.8, 2.9, 4.4], "bonds_at_the_saddle": "C–H 1.67 Å", "log10_prefactor": 13.9}, {"step": "CH2N* → HCN* + H*", "times": "3", "rev-vdW-DF2": [0.63, 1.15, 2.1, 4.0, 5.3], "r²SCAN+rVV10": [0.74, 1.26, 1.0, 3.1, 4.5], "optB88-vdW": [0.61, 1.16, 2.0, 3.9, 5.2], "RPBE": [0.87, 1.36, -0.2, 2.1, 3.7], "bonds_at_the_saddle": "C–H 1.63 Å", "log10_prefactor": 14.1}, {"step": "HCN* → CH* + N*", "times": "3", "rev-vdW-DF2": [-0.64, 0.52, 8.1, 9.0, 9.6], "r²SCAN+rVV10": [-0.76, 0.49, 8.4, 9.2, 9.8], "optB88-vdW": [-0.71, 0.49, 8.4, 9.2, 9.9], "RPBE": [-0.61, 0.43, 9.0, 9.8, 10.3], "bonds_at_the_saddle": "C–N 1.90 Å", "log10_prefactor": 13.6}, {"step": "CH* → C* + H*", "times": "4", "rev-vdW-DF2": [0.78, 1.22, 1.5, 3.6, 5.0], "r²SCAN+rVV10": [0.83, 1.34, 0.3, 2.6, 4.2], "optB88-vdW": [0.74, 1.19, 1.8, 3.8, 5.3], "RPBE": [0.88, 1.3, 0.7, 2.9, 4.4], "bonds_at_the_saddle": "C–H 1.82 Å", "log10_prefactor": 14.3}, {"step": "CH* + C* → CHC*", "times": "2", "rev-vdW-DF2": [-0.39, 0.48, 7.8, 8.7, 9.3], "r²SCAN+rVV10": [-0.35, 0.58, 6.8, 7.9, 8.6], "optB88-vdW": [-0.33, 0.45, 8.2, 9.0, 9.6], "RPBE": [-0.49, 0.41, 8.5, 9.3, 9.9], "bonds_at_the_saddle": "C–C 2.23 Å", "log10_prefactor": 12.9}, {"step": "CHC* → C2* + H*", "times": "2", "rev-vdW-DF2": [0.48, 1.13, 2.6, 4.5, 5.9], "r²SCAN+rVV10": [0.54, 1.21, 1.8, 3.8, 5.3], "optB88-vdW": [0.47, 1.1, 3.0, 4.9, 6.2], "RPBE": [0.53, 1.1, 3.0, 4.8, 6.1], "bonds_at_the_saddle": "C–H 1.83 Å", "log10_prefactor": 14.5}, {"step": "C2* + C* → CCC*", "times": "2", "rev-vdW-DF2": [-1.58, 0.79, 4.4, 5.9, 6.9], "r²SCAN+rVV10": [-1.74, 0.88, 3.5, 5.1, 6.3], "optB88-vdW": [-1.57, 0.78, 4.5, 6.0, 7.0], "RPBE": [-1.68, 0.93, 3.0, 4.7, 5.9], "bonds_at_the_saddle": "C–C 2.04 Å", "log10_prefactor": 12.9}, {"step": "2 H* → H2*", "times": "19/2", "values": "as above"}, {"step": "H2* → H2(g)", "times": "19/2", "values": "as above"}]}, "by_thermodynamics": {"about": "Each reactant's most favourable overall reaction by itself or with the film, whatever its rate, among the calculated solids and this network's gases, by rev-vdW-DF2's free energy at 300 °C.", "Ti(N(CH3)2)3Cp": {"reaction": "10 Al3Ti(s) + Ti(N(CH3)2)3Cp(g) → 3 AlN(s) + 11 TiC(s) + 27 Al(s) + 23/2 H2(g)", "electronic energy, and free energy at 200, 300 and 400 °C with each gas at 1 bar, in eV": {"rev-vdW-DF2": [-9.71, -18.32, -19.54, -20.78], "r²SCAN+rVV10": [-9.84, -18.44, -19.67, -20.91], "optB88-vdW": [-10.56, -19.16, -20.39, -21.63], "RPBE": [-4.53, -13.14, -14.36, -15.6]}, "agreement": "The functionals agree on the sign at 300 °C, where they differ by up to 6.03 eV, or 33% of its mean size."}, "Al(CH3CH(CH2)CH3)3": {"reaction": "12 Al3Ti(s) + Al(CH3CH(CH2)CH3)3(g) → 12 TiC(s) + 37 Al(s) + 27/2 H2(g)", "electronic energy, and free energy at 200, 300 and 400 °C with each gas at 1 bar, in eV": {"rev-vdW-DF2": [0.99, -9.72, -11.3, -12.9], "r²SCAN+rVV10": [1.78, -8.93, -10.51, -12.11], "optB88-vdW": [0.88, -9.83, -11.41, -13.01], "RPBE": [5.29, -5.42, -7.0, -8.6]}, "agreement": "The functionals agree on the sign at 300 °C, where they differ by up to 4.41 eV, or 44% of its mean size."}}, "decomposition_in_the_gas": {"method": "Single points in Gaussian bases in our DFT code, on PBE0-D3(BJ) structures, for the single steps that a search with the learned potential OrbMol-v2 found likeliest. Saddles have transition-state theory's rates, and bonds that break without one a ceiling, from rejoining at every collision. The rates are for 10 Pa of the vapour in 100 Pa of N2, and are forward ones alone, so less is lost where the products rejoin. Surfaces, chains and routes of several steps aren't counted, and can be far faster. Against 5 measured rates of silanes' and aluminium alkyls' eliminations at high pressure, the rates were off by a mean factor of 18.1 in ωB97M-V, 19.8 in PBE0-D3(BJ) and 86.0 in r²SCAN-D4. As free-energy barriers, in ωB97M-V, 8 differences between them of over 0.2 eV (0.68 on average) were 29% off, and 100% had the right sign. So ωB97M-V missed our pass mark (tenfold, with differences under 50% off and 85% right in sign). No transition metal's rate was checked, nor the slowing at low pressure. These rates aren't in the simulation.", "Ti(N(CH3)2)3Cp": {"fastest_at_400_°C": "Ti(N(CH3)2)3Cp → Ti(CH3NCH2)(N(CH3)2)Cp + HN(CH3)2", "log10 of the calculated channels' forward rate per second at 200, 300 and 400 °C": {"ωB97M-V": [-1.6, 0.9, 2.6], "PBE0-D3(BJ)": [-0.1, 2.1, 3.7], "r²SCAN-D4": [-0.2, 2.0, 3.6], "ωB97M(2)": [-1.1, 1.2, 2.9], "CCSD(T)": [-1.4, 1.0, 2.8]}}, "Al(CH3CH(CH2)CH3)3": {"fastest_at_400_°C": "Al(CH3CH(CH2)CH3)3 → AlH(CH3CH(CH2)CH3)2 + CH3C(CH2)CH3", "doubts": ["Some of these results are doubtful; see the notes after them."], "log10 of the calculated channels' forward rate per second at 200, 300 and 400 °C": {"ωB97M-V": [1.4, 3.6, 5.1], "PBE0-D3(BJ)": [2.2, 4.3, 5.7], "r²SCAN-D4": [3.6, 5.4, 6.4], "ωB97M(2)": [1.1, 3.3, 4.9], "CCSD(T)": [1.1, 3.3, 4.9]}, "notes_on_the_results": {"doubts": ["This molecule is one of the check's. At 140 °C and high pressure, ωB97M-V's rate for single molecules is 280 times too fast."]}}}}, "simulated_growth": {"about": "Simulated every 25 °C. Growth is the metal's atoms a nm² in the last cycle, and counts from 0.15. It's unlimited, as in chemical vapour deposition, if it's over 30 or if a dose of the precursor by itself still deposits over a quarter as much after 200 to 1,900 s of it, on the shared steps, which lack any traps or routes that this cycle's add. That deposit may then still be changing, by tenfold or more. What one reactant deposits otherwise is named at about that share, and etching is a net loss of the metal. Such rates assume an endless supply of gas. Self-limited growth needn't be saturated, since the cycle may clear the residues that stop a reactant by itself. A window is where growth is self-limited, the metal's share of the deposit is within 9 at.% of the film's, the precursor doesn't go on depositing with its residues, and no foreign solid is named. One is named only if it's favoured at the end of every dose (in unlimited growth, of the precursor's), among the elements and the incomplete set of compounds, nearly all binary, that were calculated. The face also has to hold over one atom a nm² of each of its foreign elements, even if only in whole ligands, so a solid may be favoured within a window too. Of several, the one that gains most for each of its atoms is named, though another may be more stable. All four functionals put every checked deposition from a halide, a carbonyl or RuO4 too far uphill, by about half of its enthalpy's mean size, so a lack of growth, or etching, may be false even where they agree.", "doubt": "The precursor's carbon has no sink in the model's main runs, so any that stays shuts the face, and limits the growth by assumption. A lack of deposition by the precursor alone, or a window's upper end, is therefore no sign that it's stable. In the other limit, if its carbon can also become graphite with no barrier, which may be too easy, the precursor alone still stops up to 650 °C in rev-vdW-DF2. Other residues, or fragments that don't reach bare C, can still shut the face, so that is no sign of stability either.", "rev-vdW-DF2": {"outcomes": {"50 °C": "no growth of Al3Ti, with solid TiC favoured", "75 °C": "no growth of Al3Ti, with solid C favoured", "100 °C": "no growth of Al3Ti, with solid C favoured; the co-reactant by itself, from the clean face, goes on depositing its own metal", "125 to 625 °C": "the cycles deposit an excess of the co-reactant's metal, with solid AlN favoured; the co-reactant by itself, from the clean face, goes on depositing its own metal", "650 °C": "the cycles deposit an excess of the co-reactant's metal, with solid Al4C3 favoured; the co-reactant by itself, from the clean face, goes on depositing its own metal"}, "°C": [100, 150, 200, 250, 300, 350, 400], "Ti in a cycle": [0, 0, 0, 0, 0, 0, 0], "Al in a cycle": [0.99, 31, 220, 1000, 4200, 19000, 47000], "Ti from the precursor alone, with no sink for its carbon": [0, 0, 0, 0, 0, 0.0088, 0], "Ti from the precursor alone, if its residues can form solids, and its carbon graphite, with no barrier": [0, 0, 0, 0, 0, 0.021, 0.018], "atoms from Al(CH3CH(CH2)CH3)3 alone, in one dose after a long exposure of the clean face": [1.0, 46, 700, 4500, 18000, 47000, 89000], "still_changing_in_the_last_cycle": "300 to 400 °C", "C left in broken ligands by its first dose": [0.41, 3.6, 4.0, 3.5, 3.5, 4.0, 3.4], "at_100_°C_where_the_cycles_give_no_growth": {"left_on_each_nm2": {"Al*": 7.3, "Al(CH3CH(CH2)CH3)*": 3.2, "Ti(Cp)*": 1.8, "N*": 0.78}, "most_limiting_step": "The face is still slowly filling with C and N, of which the doses remove less than they bring."}}, "r²SCAN+rVV10": {"outcomes": {"50 to 75 °C": "no growth of Al3Ti, with solid TiC favoured", "100 to 125 °C": "no growth of Al3Ti, with solid C favoured", "150 °C": "no growth of Al3Ti, with solid AlN favoured; the co-reactant by itself, from the clean face, goes on depositing its own metal", "175 to 650 °C": "the cycles deposit an excess of the co-reactant's metal, with solid AlN favoured; the co-reactant by itself, from the clean face, goes on depositing its own metal"}, "°C": [100, 150, 200, 250, 300, 350, 400], "Ti in a cycle": [0, 0, 0, 0, 0, 0, 0.0062], "Al in a cycle": [0, 0.38, 3.4, 34, 170, 1400, 5600], "Ti from the precursor alone, with no sink for its carbon": [0, 0, 0, 0, 0, 0, 0.017], "Ti from the precursor alone, if its residues can form solids, and its carbon graphite, with no barrier": [0, 0, 0, 0, 0, 0, 0.029], "atoms from Al(CH3CH(CH2)CH3)3 alone, in one dose after a long exposure of the clean face": [0, 0.48, 16, 250, 2000, 9600, 27000], "still_changing_in_the_last_cycle": "200 to 325, 400 to 425 and 550 to 575 °C", "C left in broken ligands by its first dose": [0.032, 1.7, 4.5, 5.0, 5.1, 5.3, 5.9], "at_150_°C_where_the_cycles_give_no_growth": {"left_on_each_nm2": {"Al(CH3CH(CH2)CH3)*": 3.2, "Al*": 3.2, "Ti(Cp)*": 2.1, "N*": 1.2}}}, "optB88-vdW": {"outcomes": {"50 to 75 °C": "no growth of Al3Ti, with solid TiC favoured", "100 to 125 °C": "no growth of Al3Ti, with solid C favoured; the co-reactant by itself, from the clean face, goes on depositing its own metal", "150 to 650 °C": "the cycles deposit an excess of the co-reactant's metal, with solid AlN favoured; the co-reactant by itself, from the clean face, goes on depositing its own metal"}, "°C": [100, 150, 200, 250, 300, 350, 400], "Ti in a cycle": [0, 0, 0, 0, 0, 0, 0], "Al in a cycle": [0.13, 3.2, 46, 300, 1200, 3800, 16000], "Ti from the precursor alone, with no sink for its carbon": [0, 0, 0, 0, 0, 0.014, 0], "Ti from the precursor alone, if its residues can form solids, and its carbon graphite, with no barrier": [0, 0, 0, 0, 0, 0.03, 0.028], "atoms from Al(CH3CH(CH2)CH3)3 alone, in one dose after a long exposure of the clean face": [0.57, 28, 570, 5000, 23000, 67000, 120000], "still_changing_in_the_last_cycle": "125, 200, 250 to 275, 325 to 350 and 425 °C", "C left in broken ligands by its first dose": [0.061, 2.7, 5.2, 5.1, 5.3, 7.0, 7.2], "at_125_°C_where_the_cycles_give_no_growth": {"left_on_each_nm2": {"Al*": 13, "Al(CH3CH(CH2)CH3)*": 3.2, "Ti(Cp)*": 2.5, "C*": 1.2}, "most_limiting_step": "The face is still slowly filling with C, of which the doses remove less than they bring."}}, "RPBE": {"outcomes": {"50 to 650 °C": "no growth of Al3Ti"}, "°C": [100, 150, 200, 250, 300, 350, 400], "Ti in a cycle": [0, 0, 0, 0, 0, 0, 0], "Al in a cycle": [0, 0, 0, 0, 0, 0, 0], "Ti from the precursor alone, with no sink for its carbon": [0, 0, 0, 0, 0, 0, 0], "Ti from the precursor alone, if its residues can form solids, and its carbon graphite, with no barrier": [0, 0, 0, 0, 0, 0, 0], "C left in broken ligands by its first dose": [0, 0, 0, 0, 0, 0, 0], "at_400_°C_where_the_cycles_give_no_growth": {"left_on_each_nm2": {"Al*": 0.35}}}, "rev-vdW-DF2, if every adsorbate crowds every other": {"50 to 75 °C": "no growth of Al3Ti, with solid TiC favoured", "100 to 125 °C": "no growth of Al3Ti, with solid C favoured", "150 to 175 °C": "no growth of Al3Ti, with solid AlN favoured; the co-reactant by itself, from the clean face, goes on depositing its own metal", "200 to 425 °C": "the cycles deposit an excess of the co-reactant's metal, with solid AlN favoured; the co-reactant by itself, from the clean face, goes on depositing its own metal", "450 to 500 °C": "the cycles deposit an excess of the co-reactant's metal, with solid C favoured; the co-reactant by itself, from the clean face, goes on depositing its own metal", "525 to 575 °C": "the cycles deposit an excess of the co-reactant's metal, with solid Al4C3 favoured; the co-reactant by itself, from the clean face, goes on depositing its own metal", "600 to 650 °C": "the cycles deposit an excess of the co-reactant's metal; the co-reactant by itself, from the clean face, goes on depositing its own metal"}}, "one_simulated_cycle": {"about": "Cycle 100 of rev-vdW-DF2's simulation at 400 °C, on each nm². Only the largest amounts are given.", "doses": [{"dose": "Ti(N(CH3)2)3Cp", "gases_given_off_less_taken_up": {"H2(g)": 0.015}, "left_after_its_purge": {"Al*": 9.4, "CCC*": 3.0, "N*": 2.6, "C*": 0.059}, "change_in_solids": {"Al(s)": 0.057}}, {"dose": "Al(CH3CH(CH2)CH3)3", "gases_given_off_less_taken_up": {"CH3C(CH2)CH3(g)": 140000, "H2(g)": 70000, "Al(CH3CH(CH2)CH3)3(g)": -47000, "CH3CH(CH3)CH3(g)": 3.6}, "left_after_its_purge": {"Al*": 9.4, "CCC*": 3.0, "N*": 2.6, "C*": 0.053}, "change_in_solids": {"Al(s)": 47000}}], "atoms_still_piling_up_in_each_cycle": {"C": 0.011}}, "simulated_window_up_to_400_°C": {"rev-vdW-DF2": "none", "r²SCAN+rVV10": "none", "optB88-vdW": "none", "RPBE": "none", "agreement": "No functional has one.", "rev-vdW-DF2, if every adsorbate crowds every other": "none"}}